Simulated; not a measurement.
{"formula": "Au2ZnAl", "space_group": "C2/m", "property": "electric field gradients and quadrupole couplings", "method": {"name": "r²SCAN", "program": "dft", "known_error": "These runs use's own PAW data, which differ from the ground state's."}, "notes": ["The gradients are for atoms at rest. Vzz is the tensor's principal value of largest size. A coupling is the size of eQVzz/h, for the isotope's tabulated quadrupole moment Q (Stone, IAEA, INDC(NDS)-0833, 2021).", "Spin–orbit coupling is left out, which can move the gradients at and beside Au. In our tests it moved some heavy elements' by next to nothing, and Bi's in Bi₂Se₃ by over half."], "caution": "Some of these results are doubtful; see the notes after them.", "structure": {"cell": {"a": 9.149, "b": 6.087, "c": 4.552, "beta": 93.65}, "sites": [["Au", "8j", 0.1391, 0.2439, 0.2288], ["Zn", "4i", 0.3948, 0, 0.2733], ["Al", "4i", 0.116, 0, 0.7305]], "relaxed_in": "r²SCAN", "starting_structure": "a calculated one from the Alexandria database"}, "values": {"sites": {"Au": {"Vzz_1e21_V_per_m2": 2.48, "asymmetry": 0.97, "isotope": "197Au", "quadrupole_coupling_size_MHz": 32.8, "highest_NQR_line_MHz": 18.8}, "Zn": {"Vzz_1e21_V_per_m2": -0.39, "asymmetry": 0.66, "isotope": "67Zn", "quadrupole_coupling_size_MHz": 1.15, "highest_NQR_line_MHz": 0.321}, "Al": {"Vzz_1e21_V_per_m2": -0.28, "asymmetry": 0.99, "isotope": "27Al", "quadrupole_coupling_size_MHz": 0.994, "highest_NQR_line_MHz": 0.263}}}, "ground_state": {"method": "r²SCAN", "program": "dft", "energy_above_hull_meV_per_atom": 60, "magnetic_order": "none"}, "notes_on_the_results": {"notes": ["By Löwdin's projections in the DFT code, Au's d orbitals hold 9.68 electrons, and dxy + dx²−y² − (dxz + dyz)/2 − dz² is 0.00, with z along the axis of Vzz. These counts move charge from anions to cations, so they compare only between sites with like neighbours, and to about 0.03 electron. A positive imbalance makes Vzz more positive, but uneven p orbitals, which aren't counted, often outweigh it.", "The gradient at Au is less sure than the known error says. Those of linear gold(I) were 11 to 38% too small, and those of square-planar gold(III) up to 1.9 mm/s off, most of all where the measured one is near zero.", "At Zn and Al, a coarser mesh of k-points may change the gradient by up to a quarter, or by 0.04 × 10²¹ V/m² where it is small.", "Where the asymmetry is near 1, Vzz's sign and axis say little.", "The remaining notes are on the crystal's structure and ground state.", "Another structure of this formula, one from Alexandria in space group P4mm, lies 49 meV per atom below the crystal."]}, "run_times": {"this_property": ["r²SCAN single point with electric field gradients (8 atoms, 3,240 k-points): 78 s on 16 vCPUs (Intel Xeon).", "r²SCAN single point with electric field gradients on a coarser k-mesh as a check (8 atoms, 1,536 k-points): 83 s on 4 vCPUs (Intel Xeon).", "r²SCAN single point (8 atoms, 720 k-points): 14 s on 16 vCPUs (Intel Xeon).", "Together these used 30 vCPU-minutes."]}}